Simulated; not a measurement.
{"formula": "Ca2Ir2Zn3Ga", "space_group": "Cm", "property": "Mössbauer parameters", "of": {"nucleus": "193Ir"}, "method": {"name": "r²SCAN", "program": "dft", "known_error": "These runs use's own PAW data, which differ from the ground state's."}, "notes": ["Spin–orbit coupling is left out, which can move the gradients at and beside Ir. In our tests it moved some heavy elements' by next to nothing, and Bi's in Bi₂Se₃ by over half.", "Where the asymmetry is near 1, the signs and Vzz's axis say little."], "structure": {"cell": {"a": 10.435, "b": 4.155, "c": 7.012, "beta": 91.19}, "sites": [["Ca", "2a", 0, 0, 0], ["Ca", "2a", 0.1293, 0, 0.5036], ["Ir", "2a", 0.2798, 0, 0.9858], ["Ir", "2a", 0.8458, 0, 0.5168], ["Zn", "2a", 0.3964, 0, 0.3122], ["Zn", "2a", 0.4258, 0, 0.6913], ["Zn", "2a", 0.7309, 0, 0.1954], ["Ga", "2a", 0.7102, 0, 0.8105]], "relaxed_in": "r²SCAN", "starting_structure": "a calculated one from the Open Quantum Materials Database"}, "values": {"sites": {"Ir1": {"isomer_shift_mm_per_s": 0.86, "quadrupole_splitting_mm_per_s": 0.84, "Vzz_1e21_V_per_m2": 4.82, "asymmetry": 0.89, "Vzz_axis": "at 87° to its shortest bond (to Ga)"}, "Ir2": {"isomer_shift_mm_per_s": 0.89, "quadrupole_splitting_mm_per_s": -0.87, "Vzz_1e21_V_per_m2": -5.39, "asymmetry": 0.57, "Vzz_axis": "at 87° to its shortest bond (to Ga)"}}, "mean_isomer_shift_mm_per_s": 0.88}, "ground_state": {"method": "r²SCAN", "program": "dft", "energy_above_hull_meV_per_atom": 52, "magnetic_order": "none"}, "notes_on_the_results": {"notes": ["The parameters are for atoms at rest. Velocities are for the γ ray of 73 keV. The splitting has the sign of eQVzz, for the ground level's tabulated quadrupole moment Q of +751 mb (Stone, IAEA, INDC(NDS)-0833, 2021). A site's number counts its element's sites in the structure's order.", "By Löwdin's projections in the DFT code, Ir1's d orbitals hold 8.45 electrons, and dxy + dx²−y² − (dxz + dyz)/2 − dz² is −0.09, with z along the axis of Vzz; Ir2's d orbitals hold 8.53 electrons, and dxy + dx²−y² − (dxz + dyz)/2 − dz² is −0.04, with z along the axis of Vzz. These counts move charge from anions to cations, so they compare only between sites with like neighbours, and to about 0.03 electron. A positive imbalance makes Vzz more positive, but uneven p orbitals, which aren't counted, often outweigh it.", "The isomer shift is against Ir metal, from the density at the nucleus by a straight line that is fitted to the measured shifts of 7 sites. So few sites make the known error itself unsure, and five of them are complex ions, which we calculated in salts of our own choice."]}, "run_times": {"this_property": ["r²SCAN single point with electric field gradients (8 atoms, 2,560 k-points): 39 s on 16 vCPUs (Intel Xeon).", "r²SCAN single point with electric field gradients on a coarser k-mesh as a check (8 atoms, 1,296 k-points): 2.5 min on 4 vCPUs (Intel Xeon).", "r²SCAN single point (8 atoms, 576 k-points): 35 s on 16 vCPUs (Intel Xeon).", "Together these used 30 vCPU-minutes."]}}